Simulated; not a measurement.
{"formula": "Pt2InSn2", "space_group": "P6_3/mmc", "property": "optical response and colour of a metal", "method": {"name": "r²SCAN", "program": "dft", "known_error": "In our tests on 21 metals, its reflectance near 633 nm missed the measured one by 4 percentage points in the median, but by 19 to 28 in copper, TiN and AuAl₂, and in an earlier test by 38 in VN."}, "notes": ["The spectrum is that of independent particles, without local fields or spin–orbit coupling. The free electrons' damping isn't calculated, but taken as 0.1 eV. The transitions between bands are smeared by 0.1 eV, and their lifetimes, which would smooth peaks and dips, are left out.", "A reflectance is a flat surface's at normal incidence, and the colour is that of its mirror reflection in daylight. They and ε are means over polarisations. The film is free-standing and has that mean ε, and the sunlight is AM1.5G. The sphere is far smaller than the wavelength, and a value for a range is a mean over photon energy. The dip is the lowest clear local minimum from 390 to 750 nm, and its place is only rough.", "The lowest plasmon is taken as the first energy at which ε₁ rises through zero with an ε₂ under 2, or under 5 if that zero is sharp. The strongest peak of energy loss can lie far higher. Over 8 eV ε₁ often grazes zero, so the plasmon can be many eV wide, and another zero could have counted. Its energy hasn't been tested against measurement."], "values": {"unscreened_plasma_energy_of_free_electrons_eV": 5.7, "least_unscreened_plasma_energy_over_polarisations_eV": 4.18, "polarisation_of_plasmon_and_onset": "across c", "lowest_plasmon_eV": 14.05, "interband_onset_eV": null, "reflectance_percent": {"450 nm": 59, "550 nm": 54, "633 nm": 54, "650 nm": 55}, "permittivity_at_633_nm": {"ε1": -1.5, "ε2": 15}, "dip_in_reflectance": {"wavelength_nm": 580, "reflectance_percent": 53}, "interband_ε2": {"0.5 eV": 45, "0.75 eV": 46, "1 eV": 35, "1.25 eV": 23, "1.5 eV": 17, "2 eV": 15, "3 eV": 17, "5 eV": 6.9}, "plasmonic_quality_−ε1/ε2_at_633_nm": 0.1, "colour_CIELAB": {"L*": 79, "a*": 0, "b*": -4, "C*": 4}, "sunlight_absorbed_by_an_opaque_piece_percent": 37, "daylight_through_a_10_nm_film_percent": 26, "width_of_hyperbolic_range_eV": 0.0, "absorption_of_a_small_sphere_in_water_um2_per_um3": {"400 to 700 nm": 14, "700 to 1350 nm": 6.0}, "mean_interband_ε2_from_800_to_2500_nm": 33}, "structure": {"cell": {"a": 4.343, "c": 13.154}, "sites": [["Pt", "4f", "1/3", "2/3", 0.1432], ["In", "2b", 0, 0, 0.25], ["Sn", "4f", "1/3", "2/3", 0.5712]], "relaxed_in": "r²SCAN", "starting_structure": "a calculated one, made by putting other elements into a structure from the Materials Project or the Crystallography Open Database and relaxing it with the learned potential PET-OMat"}, "ground_state": {"method": "r²SCAN", "program": "dft", "energy_above_hull_meV_per_atom": 28, "magnetic_order": "none"}, "notes_on_the_results": {"notes": ["The free electrons' plasma energy is 5.70 eV (6.3 across c and 4.2 along c). The plasmon is given for light polarised across c, where the crystal conducts best. With the transitions between bands, the lowest plasmon lies at 14.05 eV, where that polarisation's ε₁ rises through zero and ε₂, with the free electrons' part, is 1.1.", "Up to 8 eV, the mean ε₂ of the transitions between bands has a local peak of 19 at 2.5 eV. For light polarised across c, the ε₂ of the transitions between bands is already over 1 at 0.3 eV, the lowest energy that is looked at, so no onset is given. A clear window, in which it stays under 1 just above the plasmon, is looked for only where the plasmon lies under 5 eV.", "At 633 nm, by axis, ε is −8.2 + 17i across c and 12 + 10i along c. Depending on the polarisation, it reflects 62% across c and 38% along c, a contrast of 24 points.", "The absorption of a small sphere of it in water has no strong, clear peak between 0.5 and 5 eV, but rises to 71 μm² per μm³ by 5 eV. The sphere's plasmon needs ε₁ near −3.5 and a small ε₂.", "From 1.52 eV to 2.96 eV, ε₁ is negative for one polarisation and positive for another. But to count as hyperbolic it has to be larger in size than ε₂ in both, and no such range is 0.05 eV wide. Within that stretch it comes nearest at 1.84 eV, where ε is −10 + 20i across c and 8.7 + 8.8i along c."]}, "run_times": {"this_property": ["r²SCAN single point with independent-particle optics (10 atoms, 400 k-points, 162 bands, k·p interpolation between the k-points): 91 s on 4 vCPUs (AMD EPYC)."]}}